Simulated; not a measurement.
{"material": "amorphous Hf₂La₂O₇ on GaAs", "family": "amorphous insulators on silicon, germanium and other cubic channels", "design": {"channel": "GaAs", "host": "Hf", "guest": "La", "share": 0.5, "nitrogen": 0}, "what": "band alignment of amorphous Hf₂La₂O₇ and GaAs(001), as the mean of 10 stacks", "method": "A stack is periodic, with two abrupt interfaces on GaAs(001), and has no native oxide, interlayer, hydrogen or fixed charge. Both of the channel's faces end in Ga. The insulator has just enough extra anions to take the electrons of the faces' cut bonds. The insulator was melted and quenched between the faces by the learned potential PET-MAD, with every mass set to 25 u, under restraints that keep the channel whole, its back bonds free of anions, the anions apart and the film unpolarised. Then r²SCAN relaxed it for up to about eight steps at one k-point, with the channel's inner planes held, and lined up the two sides by the potentials at their atoms. The insulator's edges are medians over 6 cells of the glass alone, which PET-MAD quenched and r²SCAN relaxed. They are from PBE0 with 1/ε∞ of exact exchange, in one snapshot of PET-MAD's zero-point and 300 K vibrations. The channel's edges are HSE06's at r²SCAN's lattice, with the valence edge raised as spin–orbit coupling raises r²SCAN's. The code is our DFT code, but for the channel's lattice and spin–orbit shift and the glass's ε∞, which are VASP's. The optical permittivity is from r²SCAN in VASP.", "check_against_measurements": {"summary": "This method failed its check, against internal photoemission from one group on 12 channels and photoemission from seven groups on silicon. Between channels, a change in the insulator's conduction edge over the channel's valence edge was 0.68 eV off (root mean square), where 0.5 was allowed and predicting no change gives 0.70. A change of insulator was 0.69 eV off for electrons, against 0.64, and 0.87 for holes, against 0.92. Without silica, both were about twice as far off as predicting no change. Against internal photoemission, the conduction edges of insulators other than silica lay 0.5 eV too low on silicon, on average, and 0.5 eV too high on germanium. Barriers for holes were 0.7 eV too high on average, and Al₂O₃'s and HfO₂'s on silicon 0.9 to 2.3 eV too high. Nine of the alloy channels weren't compared, SiGe among them. The channel's gap, which the barrier for electrons subtracts, is unchecked, as are the density, the permittivity and the bonds.", "properties": {}}, "caveats": ["The potential feels no long-range field, and it sets where the ions near the interface end up, and so the interface's dipole. Melting eight pairs again in r²SCAN moved their mean barriers by up to 0.7 eV, and the standard errors leave that out.", "A stack has a gap if r²SCAN gives it over 0.3 eV at its one k-point. The others are averaged in, and the mean is unsound if they are the majority.", "By our own rule, a cell is partly crystallised if its cations' strongest Bragg peak is over half a perfect crystal's. Glassy ones have 0.15 to 0.4 of it, and some lie between.", "The hybrid's gaps of these glasses can miss those of real films by about 2 eV either way. Silica's is 9.9 eV against a measured 8.9 (Afanas'ev and Stesmans, 2000)."], "against_photoemission": "This very pair wasn't compared. In the check's AlLaO₃ on GaAs, the insulator's conduction edge over the channel's valence edge is 0.48 eV above one group's measured value, and the barrier for holes is 0.13 eV below what follows from that group's gap of the insulator. This design may miss by another amount.", "percent_of_stacks_with_a_gap": 100.0, "channel_gap_ev": 1.231, "values": {"electron_barrier_ev": 1.934, "hole_barrier_ev": 2.599, "insulator_gap_ev": 5.764, "density_g_cm3": 7.391, "optical_permittivity": 4.081}, "standard_errors_of_sampling": {"electron_barrier_ev": 0.108, "hole_barrier_ev": 0.097, "insulator_gap_ev": 0.07, "density_g_cm3": 0.074, "optical_permittivity": 0.04}, "standard_deviation_between_stacks_ev": 0.261, "with_the_glass_edges_from": {"r2scan": {"electron_barrier_ev": 1.323, "hole_barrier_ev": 1.674}, "hse06": {"electron_barrier_ev": 1.693, "hole_barrier_ev": 2.364}, "dielectric_dependent_pbe0_at_rest": {"electron_barrier_ev": 2.036, "hole_barrier_ev": 2.723}}, "partly_crystallised_but_counted_with_the_rest": {"stacks": "0 of 10", "cells_of_the_glass": "1 of 6"}, "definitions": "The barrier for holes is the channel's valence edge less the insulator's, and that for electrons is the insulator's conduction edge less the channel's. By our own rule, the glass's valence edge passes over one filled level for every 20 anions, which in oxides usually puts it 0.2 to 0.7 eV under the highest, and with nitrogen can put it further. Its conduction edge passes over up to as many empty levels that are spread over fewer than ten atoms.", "run_times": ["r²SCAN and HSE06 on the channel's crystal in our DFT code (8 atoms): 46 s on 16 vCPUs (Intel Xeon).", "melt, quench and vibrations of the glass with PET-MAD, 6 runs (99 atoms): 818 to 2,254 s each on 4 vCPUs (AMD EPYC, Intel Xeon).", "r²SCAN relaxation of the glass in our DFT code, 6 runs (99 atoms): 129 to 934 s each on 16 vCPUs (AMD EPYC, Intel Xeon).", "levels of the glass in our DFT code, once with HSE06 and twice with dielectric-dependent PBE0, 6 runs (99 atoms): 466 to 1,230 s each on 16 vCPUs (AMD EPYC, Intel Xeon).", "melt and quench of the insulator on the channel with PET-MAD, 10 runs (221 atoms): 683 to 1,491 s each on 16 vCPUs (AMD EPYC, Intel Xeon).", "r²SCAN relaxation of the stack in our DFT code, 10 runs (221 atoms): 325 to 814 s each on 16 vCPUs (AMD EPYC, Intel Xeon)."]}